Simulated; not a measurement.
{"material": "amorphous La₀.₅Tb₀.₅O₁.₀₉N₀.₂₇ on Si", "family": "amorphous insulators on silicon, germanium and other cubic channels", "design": {"channel": "Si", "host": "Tb", "guest": "La", "share": 0.5, "nitrogen": 0.2}, "what": "one cell of amorphous La₀.₅Tb₀.₅O₁.₀₉N₀.₂₇", "formula": "La20Tb20N10O45", "method": "Quenched from the melt with the learned potential PET-MAD, which also gave the vibrations, and relaxed with its cell in r²SCAN (our DFT code). The gap with vibrations is from one snapshot, so its difference from the gap at rest is noisy. A gap is at Γ. It passes over one filled level for every 20 anions, and up to as many empty ones that are spread over fewer than ten atoms. The optical permittivity is from r²SCAN in VASP.", "check_against_measurements": {"summary": "This method failed its check, against internal photoemission from one group on 12 channels and photoemission from seven groups on silicon. Between channels, a change in the insulator's conduction edge over the channel's valence edge was 0.68 eV off (root mean square), where 0.5 was allowed and predicting no change gives 0.70. A change of insulator was 0.69 eV off for electrons, against 0.64, and 0.87 for holes, against 0.92. Without silica, both were about twice as far off as predicting no change. Against internal photoemission, the conduction edges of insulators other than silica lay 0.5 eV too low on silicon, on average, and 0.5 eV too high on germanium. Barriers for holes were 0.7 eV too high on average, and Al₂O₃'s and HfO₂'s on silicon 0.9 to 2.3 eV too high. Nine of the alloy channels weren't compared, SiGe among them. The channel's gap, which the barrier for electrons subtracts, is unchecked, as are the density, the permittivity and the bonds.", "properties": {}}, "known_limit": "Where our DFT code holds a lanthanide's 4f shell in the core, it uses pslibrary's PAW files with an added f projector. That projector was set by agreement with VASP, so a repeat in VASP isn't wholly independent.", "caveats": ["The learned potential treated Tb as Y. DFT has Tb with its 4f shell in the core, so the edges leave out any 4f levels.", "By our own rule, a cell is partly crystallised if its cations' strongest Bragg peak is over half a perfect crystal's. Glassy ones have 0.15 to 0.4 of it, and some lie between.", "The hybrid's gaps of these glasses can miss those of real films by about 2 eV either way. Silica's is 9.9 eV against a measured 8.9 (Afanas'ev and Stesmans, 2000)."], "quench_ps": 13.8, "partly_crystallised": false, "density_g_cm3": 6.879, "optical_permittivity_zz": 4.738, "gap_ev": {"r2scan": 2.385, "hse06": 3.153, "dielectric_dependent_pbe0": 3.593, "dielectric_dependent_pbe0_with_vibrations": 3.465}, "cations": {"La": {"anions_around": 5.75, "median_bond_angstrom": 2.453}, "Tb": {"anions_around": 5.7, "median_bond_angstrom": 2.309}}, "largest_force_left_ev_angstrom": 0.053, "structure_from_learned_potential": {"lattice_angstrom": [[11.87, 0.0, 0.0], [0.0, 11.87, 0.0], [0.0, 0.0, 11.87]], "sites_fractional": [["O", 0.2371, 0.9993, 0.9721], ["La", 0.1286, 0.1765, 0.9155], ["Tb", 0.3052, 0.687, 0.6085], ["Tb", 0.1105, 0.7661, 0.8209], ["Tb", 0.3447, 0.0875, 0.0971], ["Tb", 0.8422, 0.0759, 0.9244], ["N", 0.0839, 0.3159, 0.0572], ["O", 0.9393, 0.8169, 0.1632], ["La", 0.7678, 0.6665, 0.5182], ["O", 0.19, 0.5225, 0.2298], ["La", 0.2533, 0.3149, 0.6242], ["La", 0.2905, 0.1247, 0.3816], ["Tb", 0.3081, 0.5253, 0.3786], ["O", 0.5291, 0.235, 0.9958], ["O", 0.5579, 0.4136, 0.8162], ["La", 0.9966, 0.4761, 0.969], ["O", 0.6149, 0.2871, 0.2305], ["La", 0.9322, 0.2208, 0.1681], ["Tb", 0.7476, 0.5201, 0.1809], ["O", 0.4866, 0.9948, 0.0358], ["O", 0.2864, 0.8121, 0.7603], ["O", 0.7018, 0.5317, 0.3689], ["N", 0.7327, 0.19, 0.7931], ["Tb", 0.6905, 0.3261, 0.9208], ["La", 0.0284, 0.6467, 0.2478], ["N", 0.0742, 0.4069, 0.7669], ["Tb", 0.3794, 0.9103, 0.8913], ["Tb", 0.2724, 0.8325, 0.344], ["La", 0.3068, 0.6542, 0.1021], ["N", 0.4861, 0.0986, 0.435], ["O", 0.6395, 0.4715, 0.0418], ["Tb", 0.0483, 0.787, 0.5191], ["O", 0.6489, 0.9496, 0.6531], ["La", 0.0155, 0.0954, 0.4444], ["La", 0.5323, 0.9144, 0.4991], ["O", 0.6918, 0.9586, 0.1499], ["La", 0.6496, 0.1482, 0.6226], ["O", 0.1927, 0.1347, 0.5652], ["N", 0.2848, 0.2717, 0.8373], ["La", 0.8059, 0.3741, 0.4262], ["O", 0.8999, 0.5887, 0.101], ["O", 0.2004, 0.6805, 0.4439], ["O", 0.924, 0.716, 0.3976], ["O", 0.8457, 0.4125, 0.8643], ["Tb", 0.5526, 0.6553, 0.3285], ["Tb", 0.917, 0.9778, 0.6908], ["O", 0.9896, 0.0759, 0.0425], ["O", 0.0979, 0.1997, 0.2995], ["N", 0.8538, 0.9041, 0.8506], ["O", 0.6604, 0.766, 0.9336], ["O", 0.6502, 0.3264, 0.5239], ["Tb", 0.2577, 0.9775, 0.6458], ["O", 0.8737, 0.3961, 0.2489], ["Tb", 0.7131, 0.8144, 0.7561], ["La", 0.5002, 0.2924, 0.3883], ["O", 0.4481, 0.5079, 0.2558], ["O", 0.9747, 0.1272, 0.8001], ["O", 0.1172, 0.6704, 0.6646], ["O", 0.1733, 0.6344, 0.9482], ["N", 0.6583, 0.7918, 0.4145], ["O", 0.9555, 0.659, 0.854], ["O", 0.8726, 0.4778, 0.5741], ["O", 0.2779, 0.9924, 0.2343], ["La", 0.5339, 0.4676, 0.6345], ["Tb", 0.6191, 0.1315, 0.1262], ["O", 0.4303, 0.7697, 0.2403], ["La", 0.8982, 0.2878, 0.7175], ["La", 0.7968, 0.8754, 0.2908], ["La", 0.5563, 0.5952, 0.9075], ["N", 0.2963, 0.349, 0.4306], ["La", 0.8474, 0.7594, 0.9988], ["O", 0.3411, 0.8628, 0.5261], ["O", 0.0854, 0.9098, 0.6782], ["O", 0.6751, 0.6979, 0.177], ["Tb", 0.4785, 0.3784, 0.1163], ["O", 0.3465, 0.5224, 0.6906], ["O", 0.4409, 0.6137, 0.4861], ["Tb", 0.4512, 0.2143, 0.8174], ["O", 0.4332, 0.7527, 0.9822], ["O", 0.3995, 0.0366, 0.7578], ["N", 0.1124, 0.929, 0.4106], ["Tb", 0.1938, 0.335, 0.2142], ["O", 0.4524, 0.2803, 0.6428], ["N", 0.3576, 0.2448, 0.1982], ["La", 0.076, 0.9551, 0.1793], ["O", 0.1702, 0.7706, 0.1999], ["O", 0.8574, 0.137, 0.5714], ["La", 0.2612, 0.4675, 0.859], ["O", 0.9118, 0.0452, 0.2868], ["O", 0.3964, 0.5054, 0.0024], ["Tb", 0.9814, 0.5518, 0.704], ["O", 0.6407, 0.6462, 0.7019], ["O", 0.8703, 0.8047, 0.6192], ["Tb", 0.5622, 0.831, 0.0997], ["O", 0.7683, 0.1984, 0.0483]]}, "structure_after_r2scan": {"lattice_angstrom": [[11.701, 0.224, 0.21], [0.224, 11.713, 0.657], [0.21, 0.657, 12.052]], "sites_fractional": [["O", 0.2222, 0.0056, 0.0013], ["La", 0.123, 0.1815, 0.9156], ["Tb", 0.3045, 0.6868, 0.6148], ["Tb", 0.0712, 0.7659, 0.8124], ["Tb", 0.3621, 0.1212, 0.0795], ["Tb", 0.8266, 0.0607, 0.9523], ["N", 0.0869, 0.3297, 0.0441], ["O", 0.942, 0.8259, 0.1587], ["La", 0.7552, 0.6447, 0.5117], ["O", 0.186, 0.524, 0.2417], ["La", 0.2671, 0.2586, 0.6419], ["La", 0.3152, 0.1364, 0.3625], ["Tb", 0.3061, 0.5182, 0.3883], ["O", 0.5386, 0.2155, 0.0514], ["O", 0.5482, 0.3949, 0.8383], ["La", 0.9843, 0.4957, 0.9744], ["O", 0.6435, 0.3234, 0.2337], ["La", 0.9292, 0.2297, 0.1631], ["Tb", 0.734, 0.5067, 0.1875], ["O", 0.4721, 0.0106, 0.9628], ["O", 0.2543, 0.8207, 0.7547], ["O", 0.6982, 0.5253, 0.3687], ["N", 0.7285, 0.1818, 0.81], ["Tb", 0.7069, 0.3378, 0.9259], ["La", 0.0193, 0.6495, 0.2481], ["N", 0.1048, 0.3751, 0.7541], ["Tb", 0.3345, 0.9304, 0.8798], ["Tb", 0.2809, 0.834, 0.3381], ["La", 0.2948, 0.6609, 0.0949], ["N", 0.5376, 0.1075, 0.3823], ["O", 0.6436, 0.4819, 0.0296], ["Tb", 0.0383, 0.7706, 0.509], ["O", 0.7157, 0.942, 0.6479], ["La", 0.01, 0.0839, 0.4332], ["La", 0.5573, 0.9312, 0.5002], ["O", 0.7076, 0.9568, 0.0977], ["La", 0.6575, 0.1526, 0.6416], ["O", 0.1755, 0.1332, 0.5304], ["N", 0.3162, 0.25, 0.9172], ["La", 0.8267, 0.3596, 0.4361], ["O", 0.8949, 0.5908, 0.1123], ["O", 0.2025, 0.6772, 0.4513], ["O", 0.9085, 0.722, 0.3896], ["O", 0.8592, 0.4169, 0.8456], ["Tb", 0.5485, 0.664, 0.3212], ["Tb", 0.899, 0.0008, 0.6996], ["O", 0.9837, 0.0847, 0.046], ["O", 0.0948, 0.1909, 0.2857], ["N", 0.8819, 0.8875, 0.8565], ["O", 0.6532, 0.7599, 0.9202], ["O", 0.6579, 0.3375, 0.5409], ["Tb", 0.2272, 0.9636, 0.6177], ["O", 0.8893, 0.3979, 0.257], ["Tb", 0.7598, 0.7715, 0.7567], ["La", 0.5252, 0.3197, 0.3975], ["O", 0.4573, 0.5013, 0.2678], ["O", 0.9775, 0.1175, 0.8025], ["O", 0.1175, 0.6631, 0.6707], ["O", 0.1392, 0.6319, 0.9512], ["N", 0.6469, 0.7998, 0.4059], ["O", 0.9193, 0.6509, 0.8429], ["O", 0.8919, 0.4687, 0.5651], ["O", 0.2999, 0.0044, 0.232], ["La", 0.5284, 0.4591, 0.6486], ["Tb", 0.6499, 0.1431, 0.1971], ["O", 0.4243, 0.7673, 0.2147], ["La", 0.9156, 0.2878, 0.7171], ["La", 0.7938, 0.8817, 0.2787], ["La", 0.5338, 0.6045, 0.8884], ["N", 0.3318, 0.3422, 0.4669], ["La", 0.8266, 0.7642, 0.0202], ["O", 0.354, 0.8704, 0.512], ["O", 0.0454, 0.9091, 0.6343], ["O", 0.6683, 0.7027, 0.1685], ["Tb", 0.4818, 0.3839, 0.1208], ["O", 0.3782, 0.5574, 0.7386], ["O", 0.4376, 0.5995, 0.4909], ["Tb", 0.4895, 0.2043, 0.8619], ["O", 0.416, 0.7657, 0.9656], ["O", 0.3086, 0.0614, 0.7336], ["N", 0.1013, 0.921, 0.3864], ["Tb", 0.1767, 0.3459, 0.1998], ["O", 0.4751, 0.2536, 0.6791], ["N", 0.3476, 0.2613, 0.2045], ["La", 0.0979, 0.9592, 0.1646], ["O", 0.1744, 0.7722, 0.2009], ["O", 0.8631, 0.1725, 0.5694], ["La", 0.2601, 0.4452, 0.8742], ["O", 0.8359, 0.0807, 0.2907], ["O", 0.3835, 0.5099, 0.0096], ["Tb", 0.9773, 0.5431, 0.7019], ["O", 0.6416, 0.6327, 0.7014], ["O", 0.8834, 0.715, 0.6229], ["Tb", 0.5505, 0.8421, 0.0624], ["O", 0.7761, 0.2096, 0.0559]]}, "run_times": ["r²SCAN and HSE06 on the channel's crystal in our DFT code (8 atoms): 26 s on 16 vCPUs (Intel Xeon).", "melt, quench and vibrations of the glass with PET-MAD, 6 runs (95 atoms): 1,534 to 2,235 s each on 4 vCPUs (AMD EPYC).", "r²SCAN relaxation of the glass in our DFT code, 6 runs (95 atoms): 331 to 864 s each on 16 vCPUs (AMD EPYC, Intel Xeon).", "levels of the glass in our DFT code, once with HSE06 and twice with dielectric-dependent PBE0, 6 runs (95 atoms): 306 to 1,058 s each on 16 vCPUs (AMD EPYC, Intel Xeon).", "melt and quench of the insulator on the channel with PET-MAD, 10 runs (211 atoms): 550 to 1,166 s each on 16 vCPUs (AMD EPYC, Intel Xeon).", "r²SCAN relaxation of the stack in our DFT code, 10 runs (211 atoms): 179 to 381 s each on 16 vCPUs (AMD EPYC)."]}